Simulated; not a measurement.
{"formula": "BaSr(O2)2", "space_group": "C2/m", "property": "lattice thermal conductivity", "of": {"temperature_K": 300}, "method": {"name": "harmonic phonons by finite displacements in r²SCAN", "program": "Our DFT code for the forces and phonopy 4.13 for the interpolation, with our own scripts for the force constants and sums", "known_error": "In our tests of r²SCAN, 11 of 136 crystals with a measured structure had an imaginary mode, and in 7 crystals whose lowest mode was at 20i to 73i cm⁻¹, VASP's lay within 9 cm⁻¹ of it."}, "notes": ["Wavevectors q are in the reciprocal axes of the conventional cell.", "The remaining notes are on the crystal's structure and ground state.", "The gap in r²SCAN is typically 20 to 30% too narrow, by our tests."], "values": {"conductivity_W_per_m_K": null}, "structure": {"cell": {"a": 6.689, "b": 5.196, "c": 5.378, "beta": 91.02}, "sites": [["Ba", "2a", 0, 0, 0], ["Sr", "2d", 0, 0.5, 0.5], ["O", "4i", 0.1111, 0, 0.4974], ["O", "4i", 0.3957, 0, 0.044]], "relaxed_in": "r²SCAN", "starting_structure": "a calculated one from the Open Quantum Materials Database"}, "ground_state": {"method": "r²SCAN", "program": "our DFT code", "energy_above_hull_meV_per_atom": 37, "magnetic_order": "none"}, "notes_on_the_results": {"notes": ["No conductivity was calculated, since the Boltzmann equation needs every phonon to be real.", "There are imaginary modes at 11 of the 12 wavevectors that were calculated. The lowest calculated mode is 124i cm⁻¹ at q = (1/2, 1/2, 1/2). It has 70% of its kinetic energy on O and 29% on Sr. O moves furthest. So the crystal would distort at 0 K, unless zero-point motion prevents it. Heat can make such a structure stable, which harmonic phonons can't show."]}, "run_times": {"this_property": ["Our DFT code, r²SCAN single point, 68 runs: from 6 s (6 atoms, 144 k-points) to 28 s (18 atoms, 48 k-points) on 4 vCPUs (AMD EPYC), summing to 17 min.", "Our DFT code, r²SCAN single point, 33 runs (36 atoms, 24 k-points): 14 to 20 s each on 16 vCPUs (AMD EPYC), summing to 9.2 min.", "Our DFT code, r²SCAN DFPT permittivity and Born charges with their ground state (6 atoms, 108 k-points, further k-points of its own for the field's response): 6 s on 16 vCPUs (AMD EPYC).", "phonopy, phonon spectrum and thermal properties from given force constants (6 atoms): 3 s on 4 vCPUs (AMD EPYC).", "phonopy, phonon density of states from given force constants (6 atoms): 2 s on 4 vCPUs (AMD EPYC).", "Together these used 3.6 vCPU-hours."]}}